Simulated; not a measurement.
{"material": "amorphous Zr₉₀Ti₁₀ oxide", "family": "amorphous high-κ oxides", "design": {"base": "Zr", "second": "Ti", "second_percent": 10, "third": null, "third_percent": 0, "fourth": null, "fourth_percent": 0, "nitrogen": 0}, "nominal_atomic_percent": {"O": 66.67, "Ti": 3.33, "Zr": 30.0}, "method": "One cell of this glass, which learned potentials quenched from the melt and DFT then relaxed. One cell's values scatter about the glass's. Springs kept the hot anions from pairing. So fast a quench leaves more disorder than a real glass has, and the composition may really crystallise or unmix. VASP then calculated the cells in r²SCAN+rVV10 at one k-point, without spin. A cell counts as relaxed if no force is over 0.15 eV/Å. A learned potential proposes how the ions follow a strain or a field, and directions in which it slides are pinned. That can leave one cell's modulus a fifth too high. The moduli are Voigt's averages, an upper bound. Neighbours are counted within 1.32 times the cation's usual distance to its three nearest anions, and their means are over the cations. The mean bond length averages each kind of bond's median. The formation energy is from the elements' crystals and molecules, whose runs had their own cutoff and k-meshes, with no correction. The electrons' responses are plain r²SCAN's. The spectrum is of independent electrons on a finer mesh, with the empty bands raised by HSE06's shift. Tauc's line is fitted where α is 30,000 to 200,000 per cm, and no gap is given where it ends well below the cells' lowest transitions. The index is at 633 nm, from ε∞ in a finite field, with that spectrum's dispersion.", "check_against_measurements": {"summary": "Against measurements on dense films and bulk glasses of oxides and oxynitrides, this method's mean error, and its root-mean-square error in a change, were: density 1% low and 5% (45 cases); Young's modulus 18% low and 21% (29 cases); index 1% high and 3% (34 cases); dielectric constant κ 3% low and 37% (76 cases); Tauc gap 13% low and 23% (31 cases, and 1 with no value). Over amorphous materials of all sorts, they were 1% high and 2% for 50 bond lengths, and 1% high and 13% for 53 coordination numbers. No formation energy or thermal conductivity was compared.", "properties": {"density": {"bar": "met", "least_change_taken_as_resolved": "12%"}, "Young's modulus": {"bar": "missed, with an error in a change of 21% (23% among films), against a bar of 11% and 64% for predicting no change", "least_change_taken_as_resolved": "26%"}, "refractive index": {"bar": "missed, with an error in a change of 4.1% among films, against a bar of 3.5% and 19% for predicting no change", "least_change_taken_as_resolved": "7%"}, "dielectric constant κ": {"bar": "missed, with an error in a change of 37% (45% among films), against a bar of 15% and 90% for predicting no change", "least_change_taken_as_resolved": "57%"}, "Tauc gap": {"bar": "missed, with an error in a change of 23%, against a bar of 9% and 39% for predicting no change", "least_change_taken_as_resolved": "26%"}, "mean bond length": {"bar": "missed, with an error in a change of 2.7% among films, against a bar of 2% and 22% for predicting no change", "least_change_taken_as_resolved": "4%"}, "mean coordination number": {"bar": "missed, with an error in a change of 13% (15% among films), against a bar of 10% and 69% for predicting no change", "least_change_taken_as_resolved": "17%"}}}, "known_limit": "In the comparison with measurements, five of nine films with much La or Zr had a calculated κ of 1.6 to 1.8 times the measured one, though two of LaLuO₃ had a third too little. So a rise in κ that comes from adding either may not be real.", "atoms_in_the_cell": {"O": 66, "Ti": 3, "Zr": 30}, "density_g_per_cm3": 5.221, "youngs_modulus_gpa": 145.673, "mean_coordination": 6.485, "mean_bond_length_angstrom": 2.12, "formation_energy_ev_per_atom": -3.618, "static_dielectric_constant": 24.104, "refractive_index": 2.183, "tauc_gap_ev": 4.678, "bulk_modulus_gpa": 122.856, "shear_modulus_gpa": 55.926, "electronic_dielectric_constant": 4.593, "hse06_gap_between_levels_at_gamma_ev": 4.625, "failures": [], "structure_from_the_learned_potential": {"cubic_cell_side_angstrom": 10.801, "positions_angstrom": {"O": [[0.523, 9.305, 1.573], [7.053, 8.993, 5.59], [3.028, 2.051, 9.502], [6.806, 4.872, 0.504], [2.655, 0.117, 5.833], [9.384, 7.361, 2.248], [4.611, 10.743, 9.421], [10.174, 0.883, 3.95], [0.497, 2.495, 1.22], [3.771, 7.082, 5.66], [5.59, 3.651, 2.51], [5.687, 2.012, 0.42], [9.047, 4.097, 1.611], [5.079, 1.905, 4.38], [7.402, 0.825, 5.636], [7.634, 5.556, 8.419], [9.783, 9.97, 6.722], [2.409, 5.789, 7.865], [0.434, 5.369, 1.892], [8.524, 2.502, 10.542], [4.455, 5.753, 3.098], [9.686, 5.938, 10.428], [10.604, 8.141, 9.855], [5.107, 0.015, 2.455], [6.658, 8.896, 7.993], [10.449, 0.555, 9.937], [4.799, 3.907, 8.989], [2.207, 3.464, 7.077], [2.911, 3.421, 1.741], [4.482, 8.8, 0.627], [2.112, 7.312, 1.109], [1.936, 10.142, 9.748], [6.852, 7.39, 10.225], [4.437, 5.804, 0.485], [7.532, 3.847, 5.508], [1.082, 0.874, 7.738], [1.712, 4.864, 10.659], [4.351, 1.474, 7.267], [5.04, 6.92, 8.43], [3.99, 9.033, 7.686], [2.011, 4.656, 3.902], [2.715, 1.727, 3.63], [4.722, 9.479, 5.174], [7.264, 9.674, 3.102], [7.112, 0.957, 8.592], [8.909, 0.046, 1.396], [1.262, 7.019, 5.235], [10.082, 3.677, 4.028], [7.613, 2.035, 3.107], [9.198, 6.387, 4.903], [9.308, 7.254, 7.351], [9.229, 8.8, 4.352], [6.756, 9.958, 0.045], [10.179, 4.414, 6.956], [8.81, 9.618, 9.018], [0.546, 3.135, 9.193], [9.776, 1.794, 6.556], [6.277, 7.632, 2.249], [1.24, 9.075, 7.037], [4.215, 4.202, 5.566], [0.748, 9.533, 4.509], [7.319, 5.544, 3.183], [6.536, 6.396, 5.528], [3.003, 8.912, 3.221], [2.728, 0.63, 1.21], [1.161, 2.314, 5.365]], "Ti": [[6.043, 9.445, 1.584], [0.328, 2.883, 7.271], [5.772, 5.871, 1.8]], "Zr": [[3.344, 2.202, 5.628], [2.683, 8.835, 5.156], [7.821, 10.344, 7.201], [2.743, 5.427, 1.815], [1.481, 1.319, 10.55], [1.165, 2.979, 3.24], [5.906, 5.528, 9.566], [5.291, 1.802, 9.216], [2.527, 5.521, 5.913], [0.112, 9.782, 8.684], [0.116, 7.302, 0.868], [7.562, 7.675, 3.967], [8.724, 2.238, 4.732], [9.883, 9.984, 2.843], [0.518, 0.353, 5.75], [3.057, 10.761, 7.99], [2.649, 9.362, 1.406], [4.247, 1.96, 2.263], [5.833, 4.399, 4.416], [10.449, 8.058, 5.783], [5.286, 8.775, 9.498], [6.045, 10.771, 4.378], [8.454, 0.48, 10.338], [9.494, 5.377, 3.048], [8.654, 7.332, 9.296], [2.662, 4.196, 9.016], [10.489, 4.064, 0.105], [7.327, 3.04, 1.335], [8.475, 5.381, 6.577], [5.439, 7.944, 6.518]]}}, "structure_relaxed_by_dft": {"cubic_cell_side_angstrom": 10.778, "positions_angstrom": {"O": [[0.262, 9.353, 1.637], [7.112, 9.111, 5.494], [3.097, 2.084, 9.553], [6.774, 4.778, 0.581], [2.648, 0.112, 5.84], [9.115, 7.215, 2.226], [4.632, 10.694, 9.358], [10.016, 0.894, 4.057], [0.477, 2.499, 1.2], [3.94, 7.076, 5.488], [5.485, 3.214, 2.225], [6.311, 1.784, 0.021], [9.008, 3.971, 1.639], [4.955, 1.825, 4.369], [7.38, 0.901, 5.624], [7.675, 5.574, 8.471], [9.817, 9.803, 6.675], [2.564, 5.784, 7.785], [0.374, 5.361, 1.934], [8.747, 2.738, 10.291], [4.519, 5.424, 3.025], [9.639, 5.953, 10.438], [10.51, 8.17, 9.926], [5.238, 0.087, 2.379], [6.735, 8.875, 7.962], [10.38, 0.567, 10.003], [4.833, 3.902, 8.956], [2.179, 3.45, 7.068], [2.802, 3.379, 1.812], [4.438, 8.842, 0.596], [1.986, 7.324, 1.169], [1.921, 10.108, 9.812], [6.835, 7.353, 10.287], [4.436, 5.856, 0.473], [7.366, 3.862, 5.699], [1.099, 0.887, 7.823], [1.793, 4.874, 10.633], [4.301, 1.425, 7.219], [5.139, 6.888, 8.386], [4.033, 8.962, 7.63], [1.981, 4.625, 3.975], [2.53, 1.662, 3.69], [4.771, 9.536, 5.122], [7.4, 9.707, 2.975], [7.13, 1.004, 8.407], [8.56, 0.788, 1.461], [1.405, 7.043, 5.273], [10.039, 3.665, 4.046], [7.475, 2.45, 3.499], [9.272, 6.373, 4.868], [9.391, 7.209, 7.359], [9.313, 8.806, 4.211], [6.834, 9.869, 0.038], [9.903, 4.093, 6.768], [8.786, 9.702, 8.992], [0.611, 3.156, 9.167], [9.694, 1.539, 6.762], [6.182, 7.642, 2.374], [1.344, 9.135, 7.144], [4.277, 4.07, 5.481], [0.822, 9.476, 4.573], [7.213, 5.385, 3.232], [6.794, 6.576, 5.645], [3.014, 9.05, 3.15], [2.651, 0.615, 1.206], [1.017, 2.275, 5.437]], "Ti": [[6.019, 9.404, 1.529], [0.318, 2.794, 7.304], [5.798, 5.869, 1.819]], "Zr": [[3.246, 2.192, 5.661], [2.748, 8.847, 5.104], [7.894, 10.343, 7.112], [2.732, 5.379, 1.69], [1.434, 1.379, 10.481], [1.073, 3.017, 3.235], [5.953, 5.486, 9.598], [5.283, 1.803, 9.066], [2.711, 5.517, 5.817], [0.097, 9.773, 8.723], [10.744, 7.292, 0.968], [7.638, 7.681, 3.936], [8.773, 2.438, 5.129], [9.547, 10.262, 2.74], [0.517, 0.279, 5.774], [3.034, 10.638, 7.988], [2.515, 9.324, 1.32], [3.995, 1.792, 2.322], [5.866, 3.887, 4.196], [10.486, 8.001, 5.696], [5.317, 8.723, 9.446], [6.111, 0.006, 4.337], [8.302, 0.702, 10.184], [9.381, 5.294, 3.039], [8.626, 7.38, 9.272], [2.701, 4.211, 8.976], [10.306, 4.012, 0.046], [7.388, 2.815, 1.416], [8.352, 5.468, 6.576], [5.514, 7.977, 6.462]]}}, "run_times": ["melt and quench on the learned potential PET-MAD-S 1.6 (with VASP's single points, to correct its pressure), 6 runs (99 to 102 atoms): 4,304 to 10,746 s each on 4 vCPUs (AMD EPYC, Intel Xeon).", "r²SCAN+rVV10 relaxation in VASP, 6 runs (99 to 102 atoms): 344 to 1,071 s each on 16 vCPUs (AMD EPYC, Intel Xeon).", "r²SCAN response to a field in VASP, 4 runs (99 to 102 atoms): 1,000 to 2,241 s each on 16 vCPUs (AMD EPYC, Intel Xeon).", "r²SCAN+rVV10 force constants in VASP, 4 runs (99 to 102 atoms): 527 to 995 s each on 16 vCPUs (AMD EPYC, Intel Xeon).", "r²SCAN+rVV10 elastic constants in VASP, 6 runs (99 to 102 atoms): 893 to 1,405 s each on 16 vCPUs (AMD EPYC, Intel Xeon).", "HSE06 levels in VASP, 4 runs (99 to 102 atoms): 194 to 320 s each on 16 vCPUs (AMD EPYC, Intel Xeon).", "r²SCAN optical spectrum in VASP, 4 runs (99 to 102 atoms): 689 to 782 s each on 16 vCPUs (AMD EPYC, Intel Xeon)."]}